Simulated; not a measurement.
{"formula": "Pt2AgAu9", "space_group": "P4/mmm", "property": "Mössbauer parameters", "of": {"nucleus": "197Au"}, "method": {"name": "r²SCAN", "program": "dft", "known_error": "Those of linear gold(I) were 11 to 38% too small, and those of square-planar gold(III) up to 1.9 mm/s off, most of all where the measured one is near zero."}, "notes": ["Spin–orbit coupling is left out, which can move the gradients at and beside Pt and Au. In our tests it moved some heavy elements' by next to nothing, and Bi's in Bi₂Se₃ by over half.", "Where the asymmetry is near 1, the signs and Vzz's axis say little."], "caution": "Some of these results are doubtful; see the notes after them.", "values": {"sites": {"Au1": {"isomer_shift_mm_per_s": null, "quadrupole_splitting_mm_per_s": -0.28, "Vzz_1e21_V_per_m2": -2.67, "asymmetry": 0, "Vzz_axis": "along c"}, "Au2": {"isomer_shift_mm_per_s": null, "quadrupole_splitting_mm_per_s": 0.71, "Vzz_1e21_V_per_m2": 6.71, "asymmetry": 0.07, "Vzz_axis": "at right angles to c"}, "Au3": {"isomer_shift_mm_per_s": null, "quadrupole_splitting_mm_per_s": 0.66, "Vzz_1e21_V_per_m2": 6.24, "asymmetry": 0, "Vzz_axis": "along c"}, "Au4": {"isomer_shift_mm_per_s": null, "quadrupole_splitting_mm_per_s": 0.24, "Vzz_1e21_V_per_m2": 2.0, "asymmetry": 0.85, "Vzz_axis": "at right angles to c"}}}, "structure": {"cell": {"a": 4.105, "c": 12.165}, "sites": [["Pt", "2g", 0, 0, 0.3354], ["Ag", "1a", 0, 0, 0], ["Au", "1c", 0.5, 0.5, 0], ["Au", "2e", 0, 0.5, 0.5], ["Au", "2h", 0.5, 0.5, 0.3342], ["Au", "4i", 0, 0.5, 0.1693]], "relaxed_in": "r²SCAN", "starting_structure": "a calculated one from the Alexandria database"}, "ground_state": {"method": "r²SCAN", "program": "dft", "energy_above_hull_meV_per_atom": 20, "magnetic_order": "none"}, "notes_on_the_results": {"notes": ["The parameters are for atoms at rest. Velocities are for the γ ray of 77.3 keV. The splitting has the sign of eQVzz, for the ground level's tabulated quadrupole moment Q of +547 mb (Stone, IAEA, INDC(NDS)-0833, 2021). A site's number counts its element's sites in the structure's order.", "At Au1 the isomer shift comes out as −0.21 mm/s.", "At Au1, a coarser mesh of k-points changes the quadrupole splitting by 0.01 mm/s.", "At Au2 the isomer shift comes out as −0.74 mm/s.", "At Au3 the isomer shift comes out as −0.79 mm/s.", "At Au4 the isomer shift comes out as −0.50 mm/s.", "At Au4, a coarser mesh of k-points changes the quadrupole splitting by 0.01 mm/s.", "By Löwdin's projections in the DFT code, Au1's d orbitals hold 9.79 electrons, and dxy + dx²−y² − (dxz + dyz)/2 − dz² is +0.01, with z along the axis of Vzz; Au2's d orbitals hold 9.74 electrons, and dxy + dx²−y² − (dxz + dyz)/2 − dz² is −0.01, with z along the axis of Vzz; Au3's d orbitals hold 9.74 electrons, and dxy + dx²−y² − (dxz + dyz)/2 − dz² is −0.01, with z along the axis of Vzz. These counts move charge from anions to cations, so they compare only between sites with like neighbours, and to about 0.03 electron. A positive imbalance makes Vzz more positive, but uneven p orbitals, which aren't counted, often outweigh it.", "The isomer shift is against a source in Pt, from the density at the nucleus by a straight line that is fitted to the measured shifts of 12 sites. It misses those by nearly a fifth of their range, so the shift isn't given as a value."]}, "run_times": {"this_property": ["r²SCAN single point with electric field gradients (12 atoms, 968 k-points): 63 s on 4 vCPUs (Intel Xeon).", "r²SCAN single point with electric field gradients on a coarser k-mesh as a check (12 atoms, 432 k-points): 57 s on 4 vCPUs (Intel Xeon).", "r²SCAN single point (12 atoms, 432 k-points): 35 s on 4 vCPUs (AMD EPYC).", "Together these used 10 vCPU-minutes."]}}